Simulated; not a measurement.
{"formula": "Sc2AgZn16", "space_group": "R3m", "property": "Bader charges", "method": {"name": "r²SCAN, with Bader's analysis of the density", "program": "our DFT code", "known_error": "In our tests on over 100 crystals, our DFT code's and VASP's mean charges of an element differed by 0.01 e in the median, and by about 0.3 e at most, in perchlorates, where our DFT code's match a calculation with all the electrons."}, "notes": ["Sites are numbered by element in the order of the structure's list, and are given only where an element's atoms differ by 0.05 e or more.", "A Bader charge is not an oxidation state: in a salt it's usually smaller, and in an alloy it also counts how the atoms share the space.", "Our own script averages the atoms' charges, and gives any maximum of the density on a bond between two like atoms of a non-metal or metalloid to those atoms.", "Electrons between the atoms, as in an electride, count as an atom's unless the density has a maximum there."], "values": {"mean_charges_e": {"Sc": 1.53, "Ag": -0.47, "Zn": -0.16}, "charges_of_unlike_sites_e": {"Zn1": -0.09, "Zn2": -0.18, "Zn3": -0.11, "Zn4": -0.21, "Zn5": -0.17}, "mean_basin_volumes_Å3": {"Sc": 12.9, "Ag": 18.7, "Zn": 15.1}}, "structure": {"cell": {"a": 8.768, "c": 12.888}, "sites": [["Sc", "3a", 0, 0, 0], ["Sc", "3a", 0, 0, 0.3268], ["Ag", "3a", 0, 0, 0.5659], ["Zn", "3a", 0, 0, 0.7726], ["Zn", "9b", 0.1614, 0.8386, 0.1495], ["Zn", "9b", 0.168, 0.832, 0.4976], ["Zn", "9b", 0.1726, 0.8274, 0.8451], ["Zn", "18c", 0.0311, 0.364, 0.3307]], "relaxed_in": "r²SCAN", "starting_structure": "a calculated one from the Alexandria database"}, "ground_state": {"method": "r²SCAN", "program": "our DFT code", "energy_above_hull_meV_per_atom": 2, "magnetic_order": "none"}, "run_times": {"this_property": ["Our DFT code, r²SCAN single point with Bader charges (19 atoms, 400 k-points): 37 s on 16 vCPUs (AMD EPYC)."]}}